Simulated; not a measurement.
{"formula": "C14H18O3", "space_group": "P1", "property": "spin–orbit splittings at the band edges", "method": {"name": "r²SCAN with spin–orbit coupling", "program": "dft", "known_error": "In our tests on 11 semiconductors with no atom heavier than tellurium, r²SCAN's split-off energies were typically 5% under the measured ones (in Carrier and Wei, arXiv:cond-mat/0403409), while its gaps are usually too narrow, and its spin splittings have had only one test against measurement (Sakano et al., arXiv:1205.3005)."}, "notes": ["The bands, and so the gap, were made self-consistent with spin–orbit coupling, with no atom moved.", "Coordinates of k are in the reciprocal axes of the conventional cell.", "The remaining notes are on the crystal's structure and ground state.", "In a crystal of molecules, the gap in r²SCAN+rVV10 was typically 35 to 45% narrower than by G₀W₀ in our tests."], "values": {"r²SCAN_gap_without_the_coupling_eV": 4.44, "r²SCAN_gap_with_the_coupling_eV": 4.44, "valence_top_at": "near k = (0.17, 0.29, −0.08)", "conduction_bottom_at": "near k = (0.17, 0.21, 0.25)", "valence_spin_splitting_meV": 2, "conduction_spin_splitting_meV": 0}, "structure": {"cell": {"a": 7.711, "b": 7.646, "c": 11.299, "alpha": 74.4, "beta": 87.43, "gamma": 66.06}, "sites": [["C", "1a", 0, 0, 0], ["C", "1a", -0.0002, 0.2603, 0.0805], ["C", "1a", 0.1071, 0.8589, 0.1054], ["C", "1a", 0.1118, 0.1201, 0.1847], ["C", "1a", 0.1621, 0.9186, 0.1979], ["C", "1a", 0.184, 0.1903, 0.2767], ["C", "1a", 0.2118, 0.4303, 0.611], ["C", "1a", 0.2269, 0.4118, 0.7462], ["C", "1a", 0.3217, 0.5589, 0.5551], ["C", "1a", 0.3443, 0.4854, 0.7747], ["C", "1a", 0.385, 0.1837, 0.253], ["C", "1a", 0.4089, 0.2853, 0.123], ["C", "1a", 0.4133, 0.8629, 0.8484], ["C", "1a", 0.4274, 0.7701, 0.6509], ["C", "1a", 0.4371, 0.2974, 0.3299], ["C", "1a", 0.4361, 0.5606, 0.6636], ["C", "1a", 0.5036, 0.3982, 0.1208], ["C", "1a", 0.4977, 0.8741, 0.9508], ["C", "1a", 0.523, 0.7837, 0.7591], ["C", "1a", 0.5501, 0.4023, 0.2472], ["C", "1a", 0.6837, 0.2305, 0.6841], ["C", "1a", 0.7061, 0.9262, 0.2893], ["C", "1a", 0.6941, 0.8055, 0.9642], ["C", "1a", 0.7204, 0.7181, 0.7721], ["C", "1a", 0.8105, 0.7036, 0.3169], ["C", "1a", 0.805, 0.7287, 0.8743], ["C", "1a", 0.8756, 0.1445, 0.634], ["C", "1a", 0.9435, 0.2015, 0.9881], ["H", "1a", 0.0656, 0.1302, 0.4351], ["H", "1a", 0.0642, 0.4982, 0.5725], ["H", "1a", 0.0897, 0.3474, 0.2658], ["H", "1a", 0.1508, 0.7016, 0.1143], ["H", "1a", 0.1519, 0.3419, 0.8126], ["H", "1a", 0.2216, 0.7111, 0.5102], ["H", "1a", 0.2463, 0.8104, 0.2802], ["H", "1a", 0.2746, 0.2824, 0.5945], ["H", "1a", 0.2598, 0.9164, 0.8379], ["H", "1a", 0.276, 0.8692, 0.6444], ["H", "1a", 0.3044, 0.4084, 0.3497], ["H", "1a", 0.3674, 0.2528, 0.0439], ["H", "1a", 0.3812, 0.4835, 0.8666], ["H", "1a", 0.4176, 0.5059, 0.4864], ["H", "1a", 0.4028, 0.9216, 0.478], ["H", "1a", 0.4106, 0.9346, 0.0201], ["H", "1a", 0.5111, 0.5537, 0.2538], ["H", "1a", 0.5124, 0.2003, 0.4183], ["H", "1a", 0.5473, 0.477, 0.0386], ["H", "1a", 0.5801, 0.208, 0.6334], ["H", "1a", 0.7039, 0.3232, 0.2714], ["H", "1a", 0.6881, 0.1528, 0.7816], ["H", "1a", 0.6769, 0.6837, 0.4736], ["H", "1a", 0.7483, 0.9968, 0.2017], ["H", "1a", 0.7626, 0.652, 0.248], ["H", "1a", 0.7453, 0.9765, 0.3624], ["H", "1a", 0.7601, 0.815, 0.0435], ["H", "1a", 0.8063, 0.6586, 0.702], ["H", "1a", 0.8273, 0.363, 0.4812], ["H", "1a", 0.8555, 0.3124, 0.9076], ["H", "1a", 0.925, -0.0173, 0.6566], ["H", "1a", 0.9624, 0.6683, 0.3089], ["H", "1a", 0.9588, 0.6757, 0.8836], ["H", "1a", 0.9563, 0.4174, 0.0717], ["H", "1a", 0.9586, 0.9535, 0.9275], ["H", "1a", 0.9784, 0.1793, 0.6771], ["O", "1a", 0.1907, 0.0776, 0.4], ["O", "1a", 0.5083, 0.8339, 0.5409], ["O", "1a", 0.5076, 0.9742, 0.283], ["O", "1a", 0.6358, 0.4362, 0.6681], ["O", "1a", 0.7883, 0.5997, 0.4372], ["O", "1a", 0.8657, 0.2167, 0.5033]], "relaxed_in": "r²SCAN+rVV10", "starting_structure": "a measured one from the Crystallography Open Database"}, "ground_state": {"method": "r²SCAN+rVV10", "program": "dft", "energy_above_hull_meV_per_atom": 181, "magnetic_order": "none"}, "notes_on_the_results": {"notes": ["Without the coupling, neither edge is a threefold level that lies clear of the other bands, so no split-off energy is given.", "Spins at the valence edge: the band's two branches lie 2.2 meV apart. The edge is a valley away from the k-points at which time reversal makes them meet, so it has no linear coefficient.", "Spins at the conduction edge: the band's two branches lie within 1 meV of each other. The edge is a valley away from the k-points at which time reversal makes them meet, so it has no linear coefficient.", "The remaining notes are on the crystal's structure and ground state.", "Its volume ends 6% smaller than in the measured structure from which it began. The calculation leaves out thermal and zero-point expansion."]}, "run_times": {"this_property": ["r²SCAN single point, 2 runs (70 atoms): 9 s (18 k-points) and 51 s (75 k-points) on 16 vCPUs (Intel Xeon).", "r²SCAN single point with band energies, 3 runs (70 atoms, 18 k-points): from 26 s (bands at 15 k-points) to 77 s (bands at 96 k-points) on 16 vCPUs (Intel Xeon), summing to 2.2 min.", "r²SCAN+SOC single point with band energies (70 atoms, 18 k-points, with a search for the band edges over many further k-points): 3.1 min on 16 vCPUs (Intel Xeon).", "Together these used 1.7 vCPU-hours."]}}